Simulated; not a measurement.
{"formula": "MnVTe3", "space_group": "P2_1/m", "property": "relaxed structure and formation energy", "method": {"name": "r²SCAN+rVV10", "program": "dft"}, "notes": ["A learned potential took the relaxation's first steps, and DFT finished it. No distortion of lower symmetry was looked for, except any that an order of spins or orbitals brings, so the crystal may be unstable against one.", "The values with spin–orbit coupling rest on a further run, with no atom moved and the spins started along c. All the others leave it out.", "The hull is built from a list of measured and predicted phases of these elements, in the same method. Most of those were relaxed by a learned potential and then loosely by DFT, which in a few left the potential's cell as it was.", "In our tests the cohesive energies of 22 transition metals missed by 0.4 eV per atom on average, and a compound carries its elements' errors in proportion.", "The states at the Fermi level are averaged over about 0.1 eV.", "A label such as Te1 counts that element's sites, in the structure's order.", "The formation energy is relative to antiferromagnetic δ-Mn (lower in r²SCAN+rVV10 than its usual form), bcc V and trigonal Te.", "Our list of phases has no other structure of this formula, so none was compared.", "r²SCAN+rVV10 can give a metal moments that are too large, or that the real one lacks, and can choose the wrong order."], "structure": {"cell": {"a": 6.716, "b": 3.937, "c": 9.772, "beta": 101.98}, "sites": [["Mn", "2e", 0.1298, 0.25, 0.1614], ["V", "2e", 0.2958, 0.25, 0.5038], ["Te", "2e", 0.5351, 0.25, 0.3162], ["Te", "2e", 0.7505, 0.25, 0.999], ["Te", "2e", 0.964, 0.25, 0.6473]], "relaxed_in": "r²SCAN+rVV10", "before_relaxation": {"source": "a calculated one, made by putting other elements into a structure from the Materials Project or the Crystallography Open Database and relaxing it with the learned potential PET-OMat", "space_group": "P2_1/m", "cell": {"a": 6.799, "b": 3.939, "c": 9.672, "beta": 102.34}, "sites": [["Mn", "2e", 0.1303, 0.25, 0.1674], ["V", "2e", 0.2979, 0.25, 0.5012], ["Te", "2e", 0.5367, 0.25, 0.3141], ["Te", "2e", 0.7619, 0.25, 0.9958], ["Te", "2e", 0.9666, 0.25, 0.6469]]}}, "values": {"formation_energy_eV_per_atom": -0.516, "energy_above_hull_meV_per_atom": 39, "cohesive_energy_eV_per_atom": 3.7, "band_gap_eV": 0.0, "states_at_fermi_level_per_eV_per_atom": 0.37, "unenhanced_sommerfeld_coefficient_mJ_per_K2_per_mol_of_atoms": 0.86, "density_g_per_cm3": 6.42, "volume_Å3_per_atom": 25.27, "magnetic_order": "ferromagnetic", "kind_of_order_is_decided_in_this_method": true, "net_moment_μB_per_formula_unit": 6.01, "formation_energy_with_spin_orbit_eV_per_atom": -0.512, "band_gap_with_spin_orbit_eV": 0.0, "states_at_fermi_level_with_spin_orbit_per_eV_per_atom": 0.37, "dimensions_of_bonding": 3, "is_polar": false, "nearest_neighbours_Å": {"V–Te": 2.68, "Mn–Te": 2.71}, "neighbours": {"Mn": "6 Te at 2.71 to 2.87 Å [MnTe₆ octahedron, angles 86 to 94°]", "V": "6 Te at 2.68 to 2.87 Å [VTe₆ octahedron, angles 78 to 102°]", "Te1": "3 V (1 at 2.68 and 2 at 2.73 Å) and 1 Mn at 2.83 Å", "Te2": "3 Mn (1 at 2.71 and 2 at 2.74 Å)", "Te3": "3 V (2 at 2.83 and 1 at 2.87 Å) and 2 Mn at 2.87 Å"}, "shortest_distances_of_other_pairs_Å": {"Mn–V": 3.3, "V–V": 3.39, "Mn–Mn": 3.82}, "lowest_mixture_of_other_formulas": [{"formula": "VTe2", "space_group": "Pa-3", "share_of_atoms": 0.6, "formation_energy_eV_per_atom": -0.547, "structure_is_by_analogy": true}, {"formula": "MnTe", "space_group": "P4/nmm", "share_of_atoms": 0.4, "formation_energy_eV_per_atom": -0.568, "structure_is_from": "our own calculations"}], "energy_above_that_mixture_meV_per_atom": 39}, "notes_on_the_results": {"notes": ["Through its 6 Te, Mn shares a face with 1 V, edges with 4 Mn, and corners with 6 V. Through its 6 Te, V shares a face with 1 Mn, edges with 6 V, and corners with 6 Mn.", "The MnTe in the mixture lies 12 meV per atom below its usual form, which is in space group P6_3/mmc (COD 1537607)."], "on_the_method": {"known_error": "On compounds with a large volume per atom in our tests, it missed measured formation enthalpies by 0.06 eV per atom and volumes by 1.7% on average. Its competing phases and elements may have used any of our builds. Put on one zero, their energies agreed within 0.13 meV per atom in nine of ten, but about one magnetic run in fifty ended in another state."}}, "run_times": {"relaxation_and_ground_state": ["The learned potential PET-OMat, first guess at the structure, which DFT may not use (10 atoms): 8 s on 4 vCPUs (Intel Xeon).", "r²SCAN+rVV10 single point (10 atoms, 36 k-points, spin-polarised): 13 s on 4 vCPUs (AMD EPYC).", "r²SCAN+rVV10 single point, 33 runs (spin-polarised): from 9 s (10 atoms, 168 k-points, light settings) to 49 s (20 atoms, 192 k-points) on 16 vCPUs (AMD EPYC), summing to 9.8 min.", "r²SCAN+rVV10 relaxation, 2 runs (spin-polarised): 29 s (10 atoms, 150 k-points, 7 steps) and 36 s (20 atoms, 80 k-points, 5 steps) on 16 vCPUs (AMD EPYC).", "r²SCAN+rVV10 single point with band energies, 3 runs (10 atoms, 360 k-points, spin-polarised): from 25 s (bands at 10 k-points) to 37 s (bands at 257 k-points) on 16 vCPUs (AMD EPYC), summing to 88 s.", "r²SCAN+rVV10 single point with density of states (10 atoms, 80 k-points, 640-point k-mesh for the density of states, spin-polarised): 18 s on 16 vCPUs (AMD EPYC).", "r²SCAN+rVV10+SOC single point with density of states (10 atoms, 80 k-points, 640-point k-mesh for the density of states): 70 s on 16 vCPUs (AMD EPYC).", "Together these used 3.7 vCPU-hours."]}}